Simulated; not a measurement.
{"formula": "Rb2HPO4·2H2O", "space_group": "P2_1/c", "property": "relaxed structure and formation energy", "method": {"name": "r²SCAN", "program": "dft", "known_error": "On oxides and halides in our tests, it missed measured formation enthalpies by 0.07 eV per atom and volumes by 1% on average. Its competing phases and elements may have used one too. Put on one zero, their energies agreed within 0.13 meV per atom in nine of ten, but about one magnetic run in fifty ended in another state."}, "notes": ["The hull is built from a list of measured and predicted phases of these elements, in the same method. Most of those were relaxed by a learned potential and then loosely by DFT, which in a few left the potential's cell as it was.", "The formation energy leaves out zero-point energy, which matters with so much hydrogen.", "A label such as Rb1 counts that element's sites, in the structure's order.", "The formation energy is relative to bcc Rb, H₂ molecules, black P (measured enthalpies usually start from red P or else from white P, which lies higher) and O₂ molecules.", "Our list of phases has no other structure of this formula, so none was compared.", "The gap in r²SCAN is typically 20 to 30% too narrow, by our tests."], "values": {"formation_energy_eV_per_atom": -1.716, "energy_above_hull_meV_per_atom": 0, "cohesive_energy_eV_per_atom": 4.12, "band_gap_eV": 5.48, "gap_is_direct": false, "least_direct_gap_eV": 5.5, "density_g_per_cm3": 2.91, "volume_Å3_per_atom": 12.35, "magnetic_order": "none", "dimensions_of_bonding": 3, "is_polar": false, "nearest_neighbours_Å": {"H–O": 0.98, "P–O": 1.53, "Rb–O": 2.83}, "neighbours": {"Rb1": "12 O at 2.98 to 3.52 Å", "Rb2": "9 O (8 at 2.83 to 3.19 and 1 at 3.61 Å) [2 more O at 3.95 to 3.98 Å]", "H1, H2, H3, H4 and H5": "1 O at 0.98 to 1.02 Å, facing 1 O at 1.52 to 1.74 Å (O–H···O 163 to 177°)", "P": "4 O (3 at 1.53 and 1 at 1.61 Å)", "O1 and O6": "1 P at 1.53 Å and 3 Rb at 3.17 to 3.52 Å", "O2": "1 H at 1.52 Å (bonded to another atom), 1 P at 1.53 Å and 4 Rb (2 at 2.83 to 2.98 and 2 at 3.50 to 3.61 Å)", "O3 and O4": "2 H at 0.98 to 0.99 Å (104 to 107° apart) and 4 Rb at 2.95 to 3.16 Å", "O5": "1 H at 1.02 Å, 1 P at 1.61 Å and 3 Rb (1 at 2.89, 1 at 3.18 and 1 at 3.41 Å)"}, "shortest_distances_of_other_pairs_Å": {"Rb–P": 3.73, "Rb–Rb": 3.91}, "lowest_mixture_of_other_formulas": [{"formula": "Rb3PO4·7H2O", "space_group": "P2_1", "share_of_atoms": 0.592, "formation_energy_eV_per_atom": -1.429, "structure_is_by_analogy": true}, {"formula": "Rb3H3P2O8", "space_group": "C2/m", "share_of_atoms": 0.327, "formation_energy_eV_per_atom": -2.074, "structure_is_from": "OQMD"}, {"formula": "Rb2HPO4", "space_group": "P2_1", "share_of_atoms": 0.082, "formation_energy_eV_per_atom": -2.175, "structure_is_by_analogy": true}], "energy_above_that_mixture_meV_per_atom": -15}, "measured": ["Measured at 100 K: a = 7.364 Å, b = 13.650 Å, c = 7.734 Å and β = 118.18° (Stöger and Weil, Acta Crystallographica C, 2013; COD 2019425). The relaxed volume is 0.9% larger. In the measured cell, the relaxed fractional coordinates put every atom but H within 0.06 Å of its measured place, and every H within 0.23 Å. A measured place of H is often rough, above all where it was found with X-rays, which hardly see H and put it too near the atom that it is bonded to.", "Measured: volume 12.24 Å³/atom (100 K, diffraction)."], "structure": {"cell": {"a": 7.411, "b": 13.623, "c": 7.778, "beta": 118.32}, "sites": [["Rb", "4e", 0.24, 0.0811, 0.2589], ["Rb", "4e", 0.247, 0.7346, 0.757], ["H", "4e", 0.1849, 0.5255, 0.3874], ["H", "4e", 0.1556, 0.5843, 0.9589], ["H", "4e", 0.2604, 0.2348, 0.9908], ["H", "4e", 0.3302, 0.5267, 0.1303], ["H", "4e", 0.3625, 0.582, 0.5646], ["P", "4e", 0.2358, 0.1456, 0.7394], ["O", "4e", 0.0774, 0.0792, 0.754], ["O", "4e", 0.1307, 0.2211, 0.5756], ["O", "4e", 0.2156, 0.5847, 0.4696], ["O", "4e", 0.301, 0.5892, 0.058], ["O", "4e", 0.3539, 0.2049, 0.9415], ["O", "4e", 0.405, 0.0898, 0.722]], "relaxed_in": "r²SCAN", "before_relaxation": {"source": "a measured one from the Crystallography Open Database", "space_group": "P2_1/c", "cell": {"a": 7.364, "b": 13.65, "c": 7.734, "beta": 118.18}, "sites": [["Rb", "4e", 0.2347, 0.0813, 0.2564], ["Rb", "4e", 0.2542, 0.7341, 0.7592], ["H", "4e", 0.185, 0.5334, 0.401], ["H", "4e", 0.186, 0.592, 0.968], ["H", "4e", 0.256, 0.236, 0.984], ["H", "4e", 0.332, 0.539, 0.135], ["H", "4e", 0.3439, 0.583, 0.557], ["P", "4e", 0.2301, 0.1463, 0.7393], ["O", "4e", 0.0732, 0.0801, 0.7561], ["O", "4e", 0.1228, 0.2204, 0.574], ["O", "4e", 0.2191, 0.5857, 0.4683], ["O", "4e", 0.3083, 0.5894, 0.0621], ["O", "4e", 0.3467, 0.2063, 0.9392], ["O", "4e", 0.3993, 0.0915, 0.7205]]}}, "notes_on_the_results": {"notes": ["DFT reaches this structure both by itself and after a learned potential has taken the relaxation's first steps. No distortion of lower symmetry was looked for, except any that an order of spins or orbitals brings, so the crystal may be unstable against one.", "The relaxed crystal is itself among the listed phases, one from the Materials Project, and the Materials Project or the COD lists a sample in its space group.", "No moments survive from a start with parallel spins.", "The band gap is indirect, from a point near k = (0.56, 0, −0.39) to Γ. The least direct gap lies at Γ. Here k is in the reciprocal axes of the conventional cell."]}, "run_times": {"relaxation_and_ground_state": ["The learned potential PET-MAD, first guess at the structure, which DFT may not use (56 atoms): 22 s on 4 vCPUs (AMD EPYC).", "r²SCAN single point, 3 runs (56 atoms): from 18 s to 21 s (both of those: 18 k-points, spin-polarised) on 16 vCPUs (AMD EPYC), summing to 59 s.", "r²SCAN relaxation, 2 runs (56 atoms): 20 s (12 k-points, 9 steps) and 24 s (18 k-points, 8 steps) on 16 vCPUs (AMD EPYC).", "r²SCAN single point with band energies, 2 runs (56 atoms, 18 k-points): 18 s (bands at 21 k-points) and 70 s (bands at 73 k-points) on 16 vCPUs.", "Together these used 52 vCPU-minutes."]}}